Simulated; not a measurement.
{"property": "adsorption energy", "adsorbate": "SiH3(NMe2)", "adsorbate_name": "(dimethylamino)silane", "adsorbate_formula": "C2H9NSi", "surface": "bare TiC(100)", "series": ["Adsorption of SiH3(NMe2) on the bare (100) faces of cubic nitrides and carbides, changing the compound"], "definition": "The energy of the slab with one adsorbate, less those of the relaxed clean slab and the free adsorbate, so that a negative one means binding. It has no zero-point, thermal or spin–orbit term.", "method": "Plane-wave PAW DFT, with a dipole correction and Gaussian smearing of 0.2 eV, extrapolated to none. r²SCAN+rVV10 relaxed the slabs at a cutoff of 570 eV with a shifted 2×2 mesh, and their energies are single points with a Γ-centred 3×3 mesh. rev-vdW-DF2 and vdW-DF2 each relaxed the lowest structure and its references again, with no search of its own (so a looser form may be lower in it) and with the slab scaled to its own lattice, at 510 eV (570 for vdW-DF2). The free adsorbate is in a box, at Γ with 0.01 eV of smearing, relaxed from a conformer that the learned potential OrbMol chose. The DFT code's cutoffs are the middle of a smooth edge, and its single points have its search for lower electronic states. The slab's runs have no spin.", "slab": "The slab was cut from the bulk crystal, with 4 atomic layers. The lowest 2 are held at the bulk's places. Its cell has 52 Ti and 52 C, and one adsorbate on one side, which is 0.82 per nm².", "search": "The learned potential PET-MAD with D3 and another learned potential proposed poses from 240 starts and 48 further moves. DFT took a few steps in 12 trials, and went on to relax 5. The search was for the whole molecule, and didn't look for its reactions, whose products may lie much lower. Starts were put in contact, so a barrier may lie between the gas and a structure here.", "known_errors": "Against 5 measured energies of small molecules on RuO₂, IrO₂ and TiN, r²SCAN+rVV10 failed our check. It missed them by 0.47 eV on average (41% of their mean), mostly binding too strongly. The other methods' errors in the energies were 31% in rev-vdW-DF2, 17% in vdW-DF2 and 36% in RPBE. None of those adsorbates had Si. Against the RPA on its own structures, on Cu, Ru, Mo and TiN, r²SCAN+rVV10 bound molecules more strongly by 0.42 eV on average (44%, in 38 cases), and atoms and radicals by 0.45 eV (12%, in 17). rev-vdW-DF2 did so by 21% and 13%. In 70 random cases, two searches that were at least as thorough as this one differed by over 0.05 eV in five (by up to 1.2 eV, or about 50%), and in a sixth only one of them found a minimum with the molecule whole. So a lower structure is missed in a few per cent or more. In 25 cases, 1.3 to 2 times the area moved the energy by 0.02 eV on average (1%), and 0.19 at most. On ten metallic faces two more held layers moved CO's and O's energies by 0.06 eV on average (2%), and by 0.13 at most.", "adsorption_energy_eV": {"r²SCAN+rVV10": -1.72, "rev-vdW-DF2": -1.5, "vdW-DF2": -0.75}, "agreement": "The 3 functionals agree on the sign. They span 0.97 eV, or 56% of r²SCAN+rVV10's value.", "lower_product_from_another_start": {"about": "So in r²SCAN+rVV10 the whole adsorbate is at best metastable. The barrier to this wasn't calculated and may be high, and other products may lie lower.", "binding": "It is split into C2H8NSi (bonded to the surface's C and Ti) and H (bonded to the surface's C). Within the adsorbate 1 Si–H bond opened.", "energy_from_the_same_zero_eV": {"r²SCAN+rVV10": -2.74, "rev-vdW-DF2": -2.43, "vdW-DF2": -1.68}}, "log10_of_the_desorption_rate_per_s": {"about": "Only an estimate, which takes the binding energy for the barrier. Its prefactor of 1e16 per second is assumed, and could be off by two or three powers of ten. Each 0.1 eV of error in the energy is about another, and r²SCAN+rVV10 mostly binds too strongly, so the true rate is probably higher, and may lie outside the range. A reaction may come first.", "150 °C": {"r²SCAN+rVV10": -4, "range_over_the_functionals": [-4, 7]}, "300 °C": {"r²SCAN+rVV10": 1, "range_over_the_functionals": [1, 9]}}, "in_r²SCAN+rVV10": {"geometry": {"about": "A bond here is a distance within 0.4 Å of the sum of two covalent radii, or 0.3 Å with H.", "binding": "Its Si is bonded to 1 C of the surface; 2 of its H are each bonded to 1 Ti of the surface; its N is bonded to 1 Ti of the surface.", "bonds_to_the_surface": {"adsorbate Si (which had bonds to 3 H and 1 N) to surface C (which had bonds to 5 Ti)": {"ang": [1.85], "bond_index_ICOBI": [0.79]}, "adsorbate H (which had bonds to 1 Si) to surface Ti (which had 5 C among its neighbours)": {"ang": [1.96, 1.96], "bond_index_ICOBI": [0.23, 0.23]}, "adsorbate N (which had bonds to 2 C and 1 Si) to surface Ti (which had 5 C among its neighbours)": {"ang": [2.44], "bond_index_ICOBI": [0.25]}}, "height_of_its_lowest_Si_over_the_outermost_C_and_Ti_ang": 1.86, "its_most_changed_bonds_free_and_adsorbed_ang": {"Si–H": [[1.483, 1.647], [1.496, 1.647], [1.483, 1.51]], "Si–N": [[1.717, 1.8]], "C–N": [[1.45, 1.471], [1.45, 1.471]]}, "angles_free_and_adsorbed_deg": {"at its bonded N": [[112.9, 120.3, 120.3], [107.4, 119.6, 119.6]]}, "largest_move_in_the_slab_but_for_H_ang": {"Ti": 0.11}, "shortest_distance_to_its_periodic_images_ang": 6.23}, "parts_of_the_energy_eV": {"straining_the_slab": 0.24, "straining_the_adsorbate": 2.4, "between_its_periodic_images_without_the_slab": 0.0, "joining_the_two_in_those_shapes": -4.36}, "rVV10's_term_within_the_whole_eV": -0.51, "bader_charges_e": {"net_on_the_adsorbate's_atoms": 0.1, "at_its_closest_bonds_before_and_after": {"adsorbate Si (which had bonds to 3 H and 1 N)": [2.9, 2.89], "surface C (which had bonds to 5 Ti)": [-1.74, -2.15], "adsorbate H (which had bonds to 1 Si)": [-0.7, -0.68], "adsorbate N (which had bonds to 2 C and 1 Si)": [-1.54, -1.49]}}, "dipole_of_the_free_adsorbate_debye": 1.03, "work_function_clean_and_covered_eV": [4.51, 4.33], "d_band_centre_of_the_clean_site_from_the_fermi_level_eV": {"Ti": 1.78}, "other_relaxed_structures": [{"binding": "Its N is bonded to 1 Ti of the surface; 1 of its H is bonded to 1 Ti of the surface.", "closest_bonds": ["adsorbate N (which had bonds to 2 C and 1 Si) to surface Ti (which had 5 C among its neighbours), 2.42 Å", "adsorbate H (which had bonds to 1 Si) to surface Ti (which had 5 C among its neighbours), 2.15 Å"], "energy_from_the_same_zero_eV": -1.12}], "structure": {"about": "In Å, from the slab's nearest atom, with z along the outward normal.", "cell_ang": [[11.016, 0.0, 0.0], [0.0, 11.016, 0.0], [0.0, 0.0, 28.0]], "adsorbate": ["Si 0.02 -0.09 1.85", "H -0.24 1.20 2.59", "H -1.60 -0.41 1.89", "H 1.63 0.23 1.89", "C -0.70 -2.53 3.09", "N 0.35 -1.76 2.41", "C 1.62 -2.06 3.09", "H -0.73 -2.28 4.16", "H -0.49 -3.60 2.99", "H -1.67 -2.33 2.65", "H 1.55 -1.83 4.16", "H 1.84 -3.13 3.00", "H 2.44 -1.50 2.65"], "nearest_atoms_of_the_slab": ["C 0.00 0.00 0.00", "Ti -2.14 -0.46 0.01", "Ti 2.15 0.40 0.01", "Ti 0.44 -2.21 0.02", "C -1.70 -2.60 0.02", "C 2.57 -1.75 0.02", "Ti -0.43 2.14 -0.08", "C -2.55 1.68 0.03", "C 1.71 2.53 0.03", "C -4.23 -0.88 0.04", "C 4.25 0.82 0.04", "C 0.86 -4.28 0.05", "Ti -1.27 -4.70 -0.08", "Ti 2.99 -3.85 -0.07", "Ti -3.81 -3.00 -0.07", "Ti 4.67 -1.31 -0.07"]}}, "as_the_other_functionals_relaxed_it": {"rev-vdW-DF2": {"lattice_longer_by_percent": 0.0, "bond_from_its_Si_to_C_ang": 1.86}, "vdW-DF2": {"lattice_longer_by_percent": 2.0, "bond_from_its_Si_to_C_ang": 1.88}}, "orbital_levels_from_the_vacuum_eV": {"about": "An empty level within 1.2 eV of the vacuum is left out.", "r²SCAN+rVV10": {"free_adsorbate": {"highest_filled": -5.36}}}, "runs_below": "They are those on the slab with its adsorbate, and any that ran out of memory. The references' had like inputs, and are left out with their warnings. The first steps were stopped after six on purpose, which the DFT code can call a failure.", "run_times": ["relaxations with a learned potential, and not DFT (117 atoms): 28 s on one shared H100.", "search for poses with the learned potential PET-MAD-S 1.6.0 and D3 (117 atoms): 1,047 s on 16 vCPUs (AMD EPYC).", "r²SCAN+rVV10 first steps from several poses in the DFT code, 4 runs (117 atoms): 244 to 1,559 s each on 8 vCPUs (AMD EPYC, Intel Xeon).", "r²SCAN+rVV10 relaxation, 4 runs (117 atoms): 200 to 1,142 s each on 8 vCPUs (AMD EPYC, Intel Xeon).", "r²SCAN+rVV10 single point, 3 runs (117 atoms): 188 to 321 s each on 16 vCPUs (AMD EPYC).", "rev-vdW-DF2 relaxation, 2 runs (117 atoms): 203 to 579 s each on 8 vCPUs (AMD EPYC, Intel Xeon).", "rev-vdW-DF2 single point, 2 runs (117 atoms): 126 to 182 s each on 16 vCPUs (Intel Xeon).", "vdW-DF2 relaxation, 2 runs (117 atoms): 247 to 302 s each on 8 vCPUs (AMD EPYC).", "vdW-DF2 single point, 2 runs (117 atoms): 78 to 120 s each on 16 vCPUs (AMD EPYC).", "run in the DFT code that needed more memory: 390 s on 8 vCPUs (AMD EPYC)."]}